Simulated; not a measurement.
{"formula": "ScAlCO", "space_group": "R-3m", "property": "effective masses", "method": {"name": "r²SCAN without spin–orbit coupling or phonons, as the bare bands' conductivity masses, averaged over each edge's carriers at 300 K", "program": "The DFT code and BoltzTraP2 26.3.1"}, "notes": ["A carrier's mass is the harmonic mean over directions.", "The distance to the next band is the least at one k-point, among the states within 0.1 eV of the edge.", "Coordinates of k are in the reciprocal axes of the conventional cell.", "The remaining notes are on the crystal's structure and ground state.", "A real form can lie above another if it is made at high pressure or temperature. DFT can also misrank two forms, as r²SCAN puts rutile above anatase, and hcp Co above bcc."], "caution": "Some of these results are doubtful; see the notes after them.", "structure": {"cell": {"a": 3.269, "c": 30.083}, "sites": [["Sc", "3a", 0, 0, 0], ["Sc", "3b", 0, 0, 0.5], ["Al", "6c", 0, 0, 0.239], ["C", "6c", 0, 0, 0.1181], ["O", "6c", 0, 0, 0.3002]], "relaxed_in": "r²SCAN", "starting_structure": "a measured one from the Crystallography Open Database"}, "values": {"electron_mass_mₑ": 0.52, "electron_masses_by_direction_mₑ": {"in the ab plane": 0.39, "along c": 1.6}, "electron_density_of_states_mass_mₑ": 1.6, "effective_density_of_conduction_states_at_300_K_per_cm3": 5e+19, "conduction_bottom_at": "zone-boundary point k = (0, 0.5, 1)", "distance_to_the_next_conduction_band_eV": 0.47, "hole_mass_mₑ": 0.57, "hole_masses_by_direction_mₑ": {"in the ab plane": 0.38, "along c": 39}, "hole_density_of_states_mass_mₑ": 1.7, "effective_density_of_valence_states_at_300_K_per_cm3": 5.6e+19, "valence_top_at": "Γ", "distance_to_the_next_valence_band_eV": 0.0}, "ground_state": {"method": "r²SCAN", "program": "dft", "energy_above_hull_meV_per_atom": 15, "magnetic_order": "none"}, "notes_on_the_results": {"notes": ["Two bands meet at the valence top.", "The gap of these bands, 0.62 eV, is well under HSE06's with spin–orbit coupling, 1.17, so their edges may be other states than the real ones, or have other shapes.", "The remaining notes are on the crystal's structure and ground state.", "The crystal lies 15 meV per atom above another structure of this formula, one from the Materials Project in space group P6_3mc.", "At its size, the gap in r²SCAN is typically 20 to 40% too narrow, by our tests, and can be under half the real one."], "on_the_method": {"known_error": "These bands' gap is far from HSE06's, which our tests don't cover, and a light band's mass can then be off by a factor of two or more."}}, "run_times": {"this_property": ["r²SCAN single point with band energies, 4 runs (8 atoms, 256 k-points): from 7 s (bands at 72 k-points) to 12 s (bands at 249 k-points) on 4 vCPUs (AMD EPYC), summing to 36 s.", "r²SCAN single point with band energies, 2 runs (8 atoms, 256 k-points, bands at 320 k-points): 4 s each on 16 vCPUs (AMD EPYC).", "BoltzTraP2, band interpolation and Boltzmann transport (8 atoms, 3 bands, 551 irreducible k-points): 56 s on 4 vCPUs (AMD EPYC).", "Together these used 8.3 vCPU-minutes."]}}